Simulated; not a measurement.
{"title": "Pd dissolved in ZrSi₂", "series": ["Guests in ZrSi₂, between the sites", "Guests in ZrSi₂, on the Si site", "Guests in ZrSi₂, on the Zr site", "Pd in silicides, between the sites", "Pd in silicides, on a metal's site", "Pd in silicides, on a non-metal's site"], "method": "Plane-wave PAW DFT in our DFT code, in a neutral periodic cell of the ideal crystal, of fixed size, at 0 K, with no zero-point energy or spin–orbit coupling. The learned potential PET-MAD-S 1.6 proposed starting structures, and gives none of the values. r²SCAN relaxed them with quicker settings: a 2×2×2 k-mesh, a smearing of 0.2 eV, coarser grids, larger cores for a host's late metals, and plane waves that fade out around 390 eV. r²SCAN's energies are single points at those structures, on a 5×5×5 mesh (interpolated from a coarser one) with that cutoff at 390 eV and a search for lower electronic and magnetic states, and are extrapolated from a smearing of 0.1 eV to none. PBEsol, RPBE and optB86b-vdW gave single points on the coarse mesh, with spin only where r²SCAN has moments and with those structures stretched to each one's own lattice, and take r²SCAN's correction for the mesh.", "definitions": "A solution energy is that of putting one guest atom in the crystal, and is positive where that costs energy. The guest comes from face-centred cubic Pd. A removed host atom goes to a reservoir at either of two limits. Each is where the host meets that pure element (hexagonal close-packed Zr; diamond-cubic Si) or, if that comes first, where the other element's vacancies cost nothing. Each method has its own limits, which are named as in r²SCAN. These are outer bounds, which ignore antisites, the host's other compounds and any that the guest would form. A relaxation volume is by how much the defect would swell the crystal at a fixed shape (which the bulk modulus also assumes), from the cell's pressure. The strain energy is roughly what that swelling would take off the solution energy, and hasn't been taken off. A route's highest saddle includes the making of any vacancy, and so is its activation energy in equilibrium, along its easiest direction. Routes and sites that aren't listed aren't compared, and may be lower.", "known_errors": "These solution energies haven't been checked against measurements. Interstitials' barriers in compounds haven't been checked against measurements. In compounds, activation energies were on average 51% off the measured ones, and 9 of 10 were too high. That misses our mark for the values. In tests, a final mesh 1.6 times as dense moved 9 solution energies by 0.03 eV on average (0.9% of their size, and 0.06 eV at most). Cells of twice the size moved 15 solution energies by 0.05 eV on average (1.4% of their size, and 0.19 eV at most). VASP in our DFT code's place moved 9 solution energies by 0.01 eV on average (0.3% of their size, and 0.03 eV at most).", "host": {"name": "ZrSi₂", "structure": "ZrSi₂ type (C49)", "space_group": "Cmcm (63)", "r²SCAN lattice constants, Å": [3.688, 14.868, 3.666], "r²SCAN bulk modulus, GPa": 133, "supercell": "120 sites, at least 13.93 Å from their images", "formation energy, eV per atom": {"r²SCAN": -0.66, "PBEsol": -0.76, "RPBE": -0.63, "optB86b-vdW": -0.67}, "r²SCAN mean Bader charges, e": {"Zr": 1.44, "Si": -0.72}, "r²SCAN chemical potentials, in eV from the pure elements'": {"Zr-rich (where Si vacancies cost nothing)": {"Zr": -0.4, "Si": -0.79}, "Si-rich": {"Zr": -1.99, "Si": 0.0}}}, "sites": {"on the Zr site": {"solution energy, eV": {"against pure Zr": {"r²SCAN": 2.6, "PBEsol": 2.65, "RPBE": 2.41, "optB86b-vdW": 2.59}, "Zr-rich (where Si vacancies cost nothing)": {"r²SCAN": 2.2, "PBEsol": 2.65, "RPBE": 2.19, "optB86b-vdW": 2.59}, "Si-rich": {"r²SCAN": 0.61, "PBEsol": 0.37, "RPBE": 0.53, "optB86b-vdW": 0.58}}, "agreement": "r²SCAN, PBEsol, RPBE and optB86b-vdW put its value against pure Zr from 2.41 to 2.65 eV, a spread of 9% of r²SCAN's value.", "in r²SCAN": {"guest's nearest atoms' distances, Å": {"Si": [2.31, 2.44, 2.45, 2.58, 2.65, 2.66]}, "guest's Bader charge, e": -0.82, "guest's Bader volume, Å³": 18.6, "guest's moment, μB": 0.0, "relaxation volume, Å³": 0.5, "those distances in the perfect crystal, Å": {"Si": [2.72, 2.72, 2.72, 2.72, 2.82, 2.82, 2.82, 2.82, 2.98, 2.98]}, "guest's distance from the site, Å": 0.82, "largest move of a host atom, Å": 0.27, "strain energy of the fixed cell, eV": 0.0, "atoms around the guest (x y z from it, Å)": "Si -0.01 -1.60 1.67; Si 1.91 -1.49 -0.36; Si -1.92 -1.48 -0.36; Si -0.01 -1.39 -2.17; Si 1.71 1.49 1.38; Si -1.73 1.48 1.38; Si 1.71 1.51 -2.15; Si -1.74 1.51 -2.15; Zr -0.01 0.71 3.32"}}, "on the Si site": {"solution energy, eV": {"against pure Si": {"r²SCAN": -0.65, "PBEsol": -0.52, "RPBE": -0.61, "optB86b-vdW": -0.57}, "Zr-rich (where Si vacancies cost nothing)": {"r²SCAN": -1.44, "PBEsol": -1.66, "RPBE": -1.44, "optB86b-vdW": -1.58}, "Si-rich": {"r²SCAN": -0.65, "PBEsol": -0.52, "RPBE": -0.61, "optB86b-vdW": -0.57}}, "agreement": "r²SCAN, PBEsol, RPBE and optB86b-vdW put its value against pure Si from -0.65 to -0.52 eV, a spread of 20% of r²SCAN's value.", "in r²SCAN": {"guest's nearest atoms' distances, Å": {"Si": [2.54, 2.54, 2.54, 2.54], "Zr": [2.89, 2.89, 2.91, 2.91]}, "guest's Bader charge, e": -0.83, "guest's Bader volume, Å³": 18.7, "guest's moment, μB": 0.0, "relaxation volume, Å³": 1.3, "those distances in the perfect crystal, Å": {"Si": [2.6, 2.6, 2.6, 2.6], "Zr": [2.82, 2.82, 2.82, 2.82]}, "guest's distance from the site, Å": 0.0, "largest move of a host atom, Å": 0.11, "strain energy of the fixed cell, eV": 0.0, "atoms around the guest (x y z from it, Å)": "Si 1.80 -0.01 1.79; Si -1.80 -0.01 1.79; Si 1.80 -0.01 -1.79; Si -1.80 -0.01 -1.79; Zr 1.91 2.18 0.00; Zr -1.91 2.18 0.00; Zr 0.00 -2.19 1.90; Zr 0.00 -2.19 -1.90; Si 0.00 2.85 -1.81; Si 0.00 2.85 1.81; Si 1.80 -2.86 0.00; Si -1.80 -2.86 0.00", "each Wyckoff site's energy over the lowest, with the quicker settings, eV": [["4c", 0.4], ["4c", 0.0]]}}, "added, as an interstitial": {"solution energy, eV": {"r²SCAN": -0.23, "PBEsol": -0.16, "RPBE": -0.08, "optB86b-vdW": -0.04}, "agreement": "r²SCAN, PBEsol, RPBE and optB86b-vdW put it from -0.23 to -0.04 eV, a spread of 83% of r²SCAN's value.", "in r²SCAN": {"form": "The guest lies off the sites, 2.0 Å from the nearest.", "guest's nearest atoms' distances, Å": {"Si": [2.33, 2.33, 2.33, 2.33, 2.34], "Zr": [2.96, 2.98, 2.98, 2.98, 2.98]}, "guest's Bader charge, e": -1.75, "guest's Bader volume, Å³": 18.7, "guest's moment, μB": 0.0, "relaxation volume, Å³": 17.6, "atoms around the guest (x y z from it, Å)": "Si 0.00 0.83 -2.17; Si 0.00 0.83 2.17; Si -2.17 0.85 0.00; Si 2.17 0.85 0.00; Si 0.00 -2.34 0.00; Zr 0.00 2.96 0.00; Zr -1.88 -1.36 1.88; Zr 1.88 -1.36 1.88; Zr 1.88 -1.36 -1.88; Zr -1.88 -1.36 -1.88", "strain energy of the fixed cell, eV": 0.06}}}, "compared": {"Zr-rich (where Si vacancies cost nothing)": {"lowest of these sites": {"r²SCAN": "Si site", "PBEsol": "Si site", "RPBE": "Si site", "optB86b-vdW": "Si site"}, "each route's highest saddle over the guest on its lowest site, eV": {"as an interstitial": {"r²SCAN": 3.66, "PBEsol": 3.92, "RPBE": 3.66, "optB86b-vdW": 3.96}, "by Zr vacancies": {"r²SCAN": 10.35, "PBEsol": 11.56, "RPBE": 10.06, "optB86b-vdW": 11.11}, "by Si vacancies": {"r²SCAN": 1.68, "PBEsol": 1.75, "RPBE": 1.49, "optB86b-vdW": 1.59}}, "lowest of these routes": {"r²SCAN": "by Si vacancies", "PBEsol": "by Si vacancies", "RPBE": "by Si vacancies", "optB86b-vdW": "by Si vacancies"}}, "Si-rich": {"lowest of these sites": {"r²SCAN": "Si site", "PBEsol": "Si site", "RPBE": "Si site", "optB86b-vdW": "Si site"}, "each route's highest saddle over the guest on its lowest site, eV": {"as an interstitial": {"r²SCAN": 2.87, "PBEsol": 2.78, "RPBE": 2.83, "optB86b-vdW": 2.95}, "by Zr vacancies": {"r²SCAN": 6.39, "PBEsol": 5.87, "RPBE": 5.91, "optB86b-vdW": 6.09}, "by Si vacancies": {"r²SCAN": 2.47, "PBEsol": 2.89, "RPBE": 2.31, "optB86b-vdW": 2.59}}, "lowest of these routes": {"r²SCAN": "by Si vacancies", "PBEsol": "as an interstitial", "RPBE": "by Si vacancies", "optB86b-vdW": "by Si vacancies"}}}, "run_times": ["r²SCAN relaxation of the perfect supercell, in our DFT code (120 atoms): 83 s on 16 vCPUs (AMD EPYC).", "r²SCAN single points at the full cutoff, on the fine mesh with a search for lower electronic states, and on the coarse mesh, in our DFT code, 8 runs (120 to 121 atoms): 27 to 41 s each on one H100.", "single points in PBEsol, RPBE, optB86b-vdW, in our DFT code, 4 runs (120 to 121 atoms): 9 to 34 s each on one H100.", "relaxations of a reference crystal or molecule in each functional, in our DFT code, 8 runs (1 to 8 atoms): 5 to 55 s each on 8 vCPUs (AMD EPYC, Intel Xeon).", "a search for single sites' forms with the learned potential PET-MAD-S 1.6, which only proposes structures, 2 runs (120 atoms): 129 to 208 s each on 4 vCPUs (AMD EPYC).", "r²SCAN relaxations of one site, in our DFT code, 2 runs (120 atoms): 222 to 267 s each on 8 vCPUs (AMD EPYC 9755, Intel Xeon Platinum 8488C).", "a search for forms and paths with the learned potential PET-MAD-S 1.6, which only proposes structures (121 atoms): 1,320 s on 8 vCPUs (Intel Xeon).", "a stretch of the search for the lowest path, which is many r²SCAN relaxations and elastic bands, in our DFT code (121 atoms): 176 s on one H100."]}